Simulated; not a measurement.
{"formula": "SiC", "space_group": "F-43m", "property": "sound speeds, the Debye temperature, and rough estimates of the thermal conductivity", "method": {"name": "Christoffel's equation for sound, starting from the crystal as relaxed in r²SCAN", "program": "dft", "run_in": "r²SCAN", "by_quantity": ["Debye temperature, longitudinal speed of sound, transverse speed of sound: r²SCAN, from the elastic constants"], "in_general": "The elastic constants, from strained cells in the ground state's own method, give the speeds and the Debye temperature. Cahill's model gives the conductivity of a glass, and Slack's formula a rough one for the crystal, with no scattering calculated and the anharmonicity guessed from Poisson's ratio. In our test on 51 measured crystals, with r²SCAN's elastic constants, Slack's was typically off by a factor of 2.6, either way. The ground state's own program gives the stresses. Our own scripts fit the elastic constants to them, and apply the published formulas."}, "values": {"longitudinal_sound_speed_of_a_polycrystal_in_km/s": 12.43, "shear_sound_speed_of_a_polycrystal_in_km/s": 7.94, "Debye_mean_of_the_sound_speeds_in_km/s": 8.65, "highest_sound_speed_in_any_direction_in_km/s": 13.36, "lowest_sound_speed_in_any_direction_in_km/s": 6.58, "acoustic_impedance_of_a_polycrystal_in_MRayl": 40.1, "Debye_temperature_from_the_elastic_constants_in_K": 1182, "least_lattice_thermal_conductivity_at_300_K_by_Cahill's_model_in_W/(m_K)": 1.72, "lattice_thermal_conductivity_at_300_K_by_Slack's_formula_in_W/(m_K)": 397.2}, "structure": {"cell": {"a": 4.356}, "sites": [["Si", "4a", 0, 0, 0], ["C", "4c", 0.25, 0.25, 0.25]], "relaxed_in": "r²SCAN", "starting_structure": "a measured one from the Crystallography Open Database"}, "notes_on_the_results": {"notes": ["Sound, from the elastic constants by the DFT code's r²SCAN: in a polycrystal 12.43 km/s lengthwise and 7.94 in shear, from a bulk modulus of 227 GPa, a shear modulus of 203 GPa and a density of 3.22 g/cm³. Its acoustic impedance is 40.1 MRayl.", "The three waves' speeds in km/s are 11.33, 9.00 and 9.00 along a. Over all directions they range from 6.58 to 13.36.", "Debye temperature: 1182 K, from a mean speed of 8.65 km/s, which is over the single crystal's directions and weights the slowest waves most.", "Cahill's model gives 1.72 W/(m K) at 300 K for the conductivity that its lattice would have as a glass, which is roughly the least that it could have.", "Slack's formula gives 400 W/(m K) at 300 K, for 2 atoms in the primitive cell and a Grüneisen parameter of 1.13, which is only guessed from Poisson's ratio, 0.16. No scattering of phonons was calculated."]}, "run_times": {"this_calculation": ["r²SCAN relaxation in a fixed cell for the elastic constants, 2 runs (2 atoms, 10×10×10 k-mesh, 3 steps): 5 to 6 s each on 4 vCPUs (Intel Xeon)."]}}